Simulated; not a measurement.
{"formula": "YSnF7", "space_group": "P2_1", "property": "elastic stiffness", "method": {"name": "r²SCAN, from the stresses under small strains with the atoms relaxed, at 0 K", "program": "dft", "known_error": "In our tests of r²SCAN on semiconductors and insulators without moments, the bulk modulus was typically 6% from the measured one (167 crystals), and the shear modulus 4%, mostly too high (57)."}, "notes": ["The values leave out spin–orbit coupling.", "The remaining notes are on the crystal's structure and ground state.", "A real form can lie above another if it is made at high pressure or temperature. DFT can also misrank two forms, as r²SCAN puts rutile above anatase, and hcp Co above bcc.", "The gap of a halide in r²SCAN is typically 25 to 35% too narrow, by our tests."], "caution": "Some of these results are doubtful; see the notes after them.", "values": {"bulk_modulus_GPa": null, "shear_modulus_GPa": null, "young_modulus_GPa": null, "poisson_ratio": null, "elastically_stable": null, "elastic_constants_GPa": null, "density_g_per_cm3": 4.21}, "structure": {"cell": {"a": 5.962, "b": 5.676, "c": 8.132, "beta": 102.7}, "sites": [["Y", "2a", 0.1565, 0, 0.1882], ["Sn", "2a", 0.3121, 0.0086, 0.7257], ["F", "2a", 0.0395, 0.7011, 0.0199], ["F", "2a", 0.0534, 0.7873, 0.7064], ["F", "2a", 0.1092, 0.2877, 0.7086], ["F", "2a", 0.2657, 0.0018, 0.4796], ["F", "2a", 0.3693, 0.0091, 0.9731], ["F", "2a", 0.4331, 0.7316, 0.2678], ["F", "2a", 0.4561, 0.2548, 0.2595]], "relaxed_in": "r²SCAN", "starting_structure": "a calculated one from the Alexandria database"}, "ground_state": {"method": "r²SCAN", "program": "dft", "energy_above_hull_meV_per_atom": 8, "magnetic_order": "none"}, "notes_on_the_results": {"notes": ["A strain of about 1% moves atoms by up to 0.42 Å, too far for the stresses to be taken as linear in it, so there are no reliable elastic constants. The crystal is very soft along that motion, or unstable. Atoms of the site F2, counting that element's sites in the structure's order, move furthest, one of them roughly along [110], under the strain ε₅ = −1.5%, ε₆ = +1.5% (x along a and y in the plane of a and b).", "A linear fit to the stresses all the same gives, in GPa, C₁₁ = 69.4, C₁₂ = 30.4, C₁₃ = 22.1, C₂₂ = 49.7, C₂₃ = 14.5, C₃₃ = 141, C₄₄ = 31.0, C₅₅ = 20.5, C₆₆ = 72.5, C₁₅ = 5.0, C₂₅ = 14.1, C₃₅ = −5.8, C₄₆ = 5.5 (atoms relaxed under strains of about 1%, x along a and y in the plane of a and b). Hill's mean of those gives a bulk modulus of 39.3 GPa and a shear modulus of 30.3 GPa. These numbers may be far off, and don't count as results.", "The remaining notes are on the crystal's structure and ground state.", "The crystal lies 8 meV per atom above another structure of this formula, one from the Materials Project in space group P2_1/c."]}, "run_times": {"this_property": ["r²SCAN relaxation in a fixed cell for the elastic constants, 8 runs (18 atoms, 72 k-points): from 16 s (6 steps) to 72 s (5 steps) on 16 vCPUs, summing to 4.9 min."]}}